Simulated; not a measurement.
{"formula": "ZrNb2Al5", "space_group": "I4/mmm", "property": "optical response and colour of a metal", "method": {"name": "r²SCAN", "program": "dft", "known_error": "In our tests on 21 metals, its reflectance near 633 nm missed the measured one by 4 percentage points in the median, but by 19 to 28 in copper, TiN and AuAl₂, and in an earlier test by 38 in VN."}, "notes": ["The spectrum is that of independent particles, without local fields or spin–orbit coupling. The free electrons' damping isn't calculated, but taken as 0.1 eV. The transitions between bands are smeared by 0.1 eV, and their lifetimes, which would smooth peaks and dips, are left out.", "A reflectance is a flat surface's at normal incidence, and the colour is that of its mirror reflection in daylight. They and ε are means over polarisations. The film is free-standing and has that mean ε, and the sunlight is AM1.5G. The sphere is far smaller than the wavelength, and a value for a range is a mean over photon energy. The dip is the lowest clear local minimum from 390 to 750 nm, and its place is only rough.", "The lowest plasmon is taken as the first energy at which ε₁ rises through zero with an ε₂ under 2, or under 5 if that zero is sharp. The strongest peak of energy loss can lie far higher. Over 8 eV ε₁ often grazes zero, so the plasmon can be many eV wide, and another zero could have counted. Its energy hasn't been tested against measurement."], "structure": {"cell": {"a": 4.025, "c": 16.727}, "sites": [["Zr", "2a", 0, 0, 0], ["Nb", "4e", 0, 0, 0.2457], ["Al", "2b", 0, 0, 0.5], ["Al", "8g", 0, 0.5, 0.1274]], "relaxed_in": "r²SCAN", "starting_structure": "a calculated one from the Alexandria database"}, "values": {"unscreened_plasma_energy_of_free_electrons_eV": 3.92, "least_unscreened_plasma_energy_over_polarisations_eV": 2.74, "polarisation_of_plasmon_and_onset": "across c", "lowest_plasmon_eV": 17.58, "interband_onset_eV": null, "reflectance_percent": {"450 nm": 53, "550 nm": 51, "633 nm": 54, "650 nm": 54}, "permittivity_at_633_nm": {"ε1": 4.5, "ε2": 24}, "dip_in_reflectance": {"wavelength_nm": 570, "reflectance_percent": 51}, "interband_ε2": {"0.5 eV": 56, "0.75 eV": 48, "1 eV": 31, "1.25 eV": 21, "1.5 eV": 22, "2 eV": 23, "3 eV": 22, "5 eV": 13}, "colour_CIELAB": {"L*": 77, "a*": 0, "b*": -1, "C*": 1}, "sunlight_absorbed_by_an_opaque_piece_percent": 42, "daylight_through_a_10_nm_film_percent": 19, "width_of_hyperbolic_range_eV": 0.0, "absorption_of_a_small_sphere_in_water_um2_per_um3": {"400 to 700 nm": 11, "700 to 1350 nm": 5.2}, "mean_interband_ε2_from_800_to_2500_nm": 34}, "ground_state": {"method": "r²SCAN", "program": "dft", "energy_above_hull_meV_per_atom": 43, "magnetic_order": "none"}, "notes_on_the_results": {"notes": ["The free electrons' plasma energy is 3.92 eV (4.4 across c and 2.7 along c). The plasmon is given for light polarised across c, where the crystal conducts best. That polarisation's ε₁ first rises through zero at 1.42 eV, but with an ε₂ of 21 that is too damped to count as a plasmon. The lowest zero that is sharp, or has little loss, is the plasmon at 17.58 eV.", "For light polarised across c, the ε₂ of the transitions between bands is already over 1 at 0.3 eV, the lowest energy that is looked at, so no onset is given. A clear window, in which it stays under 1 just above the plasmon, is looked for only where the plasmon lies under 5 eV.", "At 633 nm, depending on the polarisation, it reflects 52% across c and 58% along c, a contrast of 6 points.", "The absorption of a small sphere of it in water has no strong, clear peak between 0.5 and 5 eV, but rises to 43 μm² per μm³ by 5 eV. The sphere's plasmon needs ε₁ near −3.5 and a small ε₂.", "From 0.56 eV to 1.41 eV, ε₁ is negative for one polarisation and positive for another, and that is the widest of several such stretches. But to count as hyperbolic it has to be larger in size than ε₂ in both, and no such range is 0.05 eV wide. Within that stretch it comes nearest at 1.22 eV, where ε is −8.9 + 21i across c and 9.7 + 24i along c."]}, "run_times": {"this_property": ["r²SCAN single point with independent-particle optics (8 atoms, 512 k-points, 84 bands, k·p interpolation between the k-points): 85 s on 4 vCPUs (Intel Xeon)."]}}